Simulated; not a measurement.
{"formula": "SrAu2F12", "space_group": "P-4m2", "property": "electronic permittivity and Born charges", "method": {"name": "HSE06 perturbation theory, with the ions held, on the structure from r²SCAN+rVV10", "program": "dft", "known_error": "In our tests of HSE06 on 19 crystals without moments, the electronic permittivity was typically 2% from the measured one, and at worst 35% too low."}, "notes": ["The indices and the reflectance, at normal incidence, hold well below the gap and above the vibrations, and the polarisability is by Clausius and Mossotti's relation. A single permittivity is a mean over directions, and the single index and the reflectance follow from the mean electronic permittivity. The principal indices are listed lowest first, and the birefringence is their spread.", "Tensors have x along a and y in the plane of a and b, and a Born tensor is that of the atom at its site's listed position, with a row for each direction of the field. An element's sites are numbered in the structure's order.", "The values leave out spin–orbit coupling.", "The remaining notes are on the crystal's structure and ground state.", "In our tests on compounds of Rh, Ir, Pd, Pt or Au with oxygen or a halogen, the gap in r²SCAN+rVV10 was typically 30 to 50% narrower than HSE06's, which may itself be too wide.", "With spin–orbit coupling a gap in r²SCAN+rVV10 is usually too narrow, so it needn't be nearer the real one than the gap without."], "caution": "Some of these results are doubtful; see the notes after them.", "structure": {"cell": {"a": 6.08, "c": 6.505}, "sites": [["Sr", "1a", 0, 0, 0], ["Au", "2g", 0, 0.5, 0.2587], ["F", "2g", 0, 0.5, 0.549], ["F", "2g", 0, 0.5, 0.9637], ["F", "8l", 0.2087, 0.2647, 0.2491]], "relaxed_in": "r²SCAN+rVV10", "starting_structure": "a guess, made by putting other elements into another crystal's structure, and relaxing or resizing it with learned potentials"}, "values": {"electronic_permittivity": 2.37, "refractive_index": 1.54, "principal_refractive_indices": [1.535, 1.535, 1.551], "birefringence": 0.016, "reflectance_below_the_gap": 0.045, "electronic_polarisability_Å3_per_formula_unit": 18.0, "electronic_permittivity_tensor": [[2.36, 0, 0], [0, 2.36, 0], [0, 0, 2.4]], "born_charges_e": [{"site": "Sr", "mean": 2.44, "tensor": [[2.52, 0, 0], [0, 2.52, 0], [0, 0, 2.28]]}, {"site": "Au", "mean": 2.84, "tensor": [[2.39, 0, 0], [0, 3.3, 0], [0, 0, 2.83]]}, {"site": "F1", "mean": -0.61, "tensor": [[-0.29, 0, 0], [0, -0.31, 0], [0, 0, -1.23]]}, {"site": "F2", "mean": -0.78, "tensor": [[-0.34, 0, 0], [0, -0.6, 0], [0, 0, -1.41]]}, {"site": "F3", "mean": -0.67, "tensor": [[-0.6, 0.46, 0.05], [0.38, -1.07, -0.23], [-0.03, -0.13, -0.33]]}]}, "ground_state": {"method": "r²SCAN+rVV10", "program": "dft", "energy_above_hull_meV_per_atom": 0, "magnetic_order": "none"}, "notes_on_the_results": {"notes": ["The structure's stability wasn't tested in HSE06. In r²SCAN+rVV10 a vibration at Γ is imaginary, at 56i cm⁻¹."]}, "run_times": {"this_property": ["HSE06 single point (15 atoms, 3×3×3 k-mesh): 18 s on 16 vCPUs (AMD EPYC).", "HSE06 DFPT permittivity and Born charges with their ground state (15 atoms, 3×3×3 k-mesh, further k-points of its own for the field's response): 93 s on 16 vCPUs (AMD EPYC).", "Together these used 30 vCPU-minutes."]}}